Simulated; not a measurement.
{"formula": "C16H12BrNO5S", "space_group": "P-1", "property": "Bader charges", "method": {"name": "r²SCAN+rVV10, with Bader's analysis of the density", "program": "our DFT code", "known_error": "In our tests on over 100 crystals, our DFT code's and VASP's mean charges of an element differed by 0.01 e in the median, and by about 0.3 e at most, in perchlorates, where our DFT code's match a calculation with all the electrons."}, "notes": ["Sites are numbered by element in the order of the structure's list, and are given only where an element's atoms differ by 0.05 e or more.", "A Bader charge is not an oxidation state: in a salt it's usually smaller, and in an alloy it also counts how the atoms share the space.", "Our own script averages the atoms' charges, and gives any maximum of the density on a bond between two like atoms of a non-metal or metalloid to those atoms.", "The remaining notes are on the crystal's structure and ground state.", "In a crystal of molecules, the gap in r²SCAN+rVV10 was typically 35 to 45% narrower than by G₀W₀ in our tests."], "structure": {"cell": {"a": 5.254, "b": 11.633, "c": 12.675, "alpha": 88.6, "beta": 79.01, "gamma": 83.1}, "sites": [["C", "2i", 0.0075, 0.3834, 0.1514], ["C", "2i", 0.056, 0.2589, 0.1345], ["C", "2i", 0.0626, 0.5828, 0.1342], ["C", "2i", 0.0945, 0.7925, 0.3861], ["C", "2i", 0.1305, 0.6791, 0.4229], ["C", "2i", 0.1688, 0.7928, 0.7913], ["C", "2i", 0.1594, 0.4691, 0.1078], ["C", "2i", 0.1804, 0.3897, 0.7992], ["C", "2i", 0.2107, 0.8792, 0.4262], ["C", "2i", 0.2369, 0.5901, 0.7819], ["C", "2i", 0.2832, 0.6511, 0.5], ["C", "2i", 0.3094, 0.9765, 0.7985], ["C", "2i", 0.3335, 0.4754, 0.7568], ["C", "2i", 0.3627, 0.8528, 0.5039], ["C", "2i", 0.3977, 0.7387, 0.5396], ["C", "2i", 0.4574, 0.0458, 0.8572], ["H", "2i", 0.0268, 0.1849, 0.6731], ["H", "2i", 0.0387, 0.6117, 0.3923], ["H", "2i", 0.0942, 0.8366, 0.7239], ["H", "2i", 0.1806, 0.9674, 0.3974], ["H", "2i", 0.254, 0.2999, 0.7814], ["H", "2i", 0.3099, 0.563, 0.5291], ["H", "2i", 0.3457, 0.4454, 0.0553], ["H", "2i", 0.3241, 0.0882, 0.9258], ["H", "2i", 0.3908, 1.01, 0.1123], ["H", "2i", 0.4519, 0.9184, 0.5379], ["H", "2i", 0.5399, 0.1118, 0.8035], ["H", "2i", 0.5228, 0.4519, 0.7074], ["O", "2i", 0.2215, 0.0067, 0.7196], ["O", "2i", 0.2304, 0.2019, 0.0749], ["O", "2i", 0.2786, 0.8713, 0.8466], ["O", "2i", 0.2718, 0.4059, 0.3773], ["O", "2i", 0.298, 0.1948, 0.3402], ["N", "2i", 0.3574, 0.6914, 0.7541], ["S", "2i", 0.4209, 0.2943, 0.3585], ["Br", "2i", 0.2597, 0.7034, 0.076]], "relaxed_in": "r²SCAN+rVV10", "starting_structure": "a measured one from the Crystallography Open Database"}, "values": {"mean_charges_e": {"C": 0.21, "H": 0.1, "O": -1.26, "N": -1.33, "S": 3.11, "Br": -0.05}, "charges_of_unlike_sites_e": {"C1": 0.0, "C2": 1.09, "C3": -0.09, "C4": -0.04, "C5": -0.02, "C6": 0.79, "C7": 0.03, "C8": 0.01, "C9": -0.01, "C10": 0.33, "C11": -0.01, "C12": 1.59, "C13": 0.02, "C14": 0.0, "C15": -0.23, "C16": -0.05, "H1": 0.09, "H2": 0.08, "H3": 0.16, "H4": 0.09, "H5": 0.08, "H6": 0.08, "H7": 0.1, "H8": 0.11, "H9": 0.09, "H10": 0.1, "H11": 0.05, "H12": 0.12, "O1": -1.24, "O2": -1.18, "O3": -1.13, "O4": -1.38, "O5": -1.38}, "mean_basin_volumes_Å3": {"C": 10.0, "H": 6.3, "O": 17.0, "N": 11.5, "S": 5.7, "Br": 34.7}}, "ground_state": {"method": "r²SCAN+rVV10", "program": "our DFT code", "energy_above_hull_meV_per_atom": 287, "magnetic_order": "none"}, "notes_on_the_results": {"notes": ["The remaining notes are on the crystal's structure and ground state.", "Its volume ends 5% smaller than in the measured structure from which it began. The calculation leaves out thermal and zero-point expansion."]}, "run_times": {"this_property": ["Our DFT code, r²SCAN+rVV10 single point with Bader charges (72 atoms, 56 k-points): 35 s on 16 vCPUs (AMD EPYC)."]}}